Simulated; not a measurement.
{"formula": "Mg2V2O7", "space_group": "P-1", "property": "point defect", "of": {"defect": "Al on Mg's site", "site": ["Mg", "2i", 0.012, 0.2896, 0.084]}, "method": {"name": "HSE06 supercell at one k-point, with the atoms relaxed from where r²SCAN left them after a search in PBEsol, and corrected for its size, with r²SCAN's changes of energy in a larger supercell of 176 atoms", "program": "VASP 6.6.1, with our DFT code for the band gap and the permittivities, and pydefect 0.10.1 for the correction", "known_error": "Twenty donors' levels were 0.13 eV from measured ones on average, but the eight deeper than 0.1 eV were 0.3 off and the worst 1.2; those tests had no larger supercell and no relaxation in the hybrid."}, "notes": ["An element's sites are numbered in the order in which the structure lists them.", "The remaining notes are on the crystal's structure and ground state.", "A real form can lie above another if it is made at high pressure or temperature. DFT can also misrank two forms, as r²SCAN puts rutile above anatase, and hcp Co above bcc.", "In our tests on thirteen oxides of pentavalent V, the gap in r²SCAN was from 13% narrower than the measured one to 30% wider, and more often wider."], "caution": "Some of these results are doubtful; see the notes after them.", "values": {"stable_charges": null, "transition_levels": null}, "structure": {"cell": {"a": 4.93, "b": 5.407, "c": 10.593, "alpha": 101.01, "beta": 102.38, "gamma": 98.56}, "sites": [["Mg", "2i", 0.012, 0.2896, 0.084], ["Mg", "2i", 0.0738, 0.2869, 0.5832], ["V", "2i", 0.3575, 0.2905, 0.8634], ["V", "2i", 0.4621, 0.1524, 0.3598], ["O", "2i", 0.1325, 0.4599, 0.7863], ["O", "2i", 0.1925, 0.0784, 0.933], ["O", "2i", 0.2095, 0.0543, 0.4379], ["O", "2i", 0.2642, 0.6147, 0.5402], ["O", "2i", 0.2929, 0.5813, 0.0449], ["O", "2i", 0.317, 0.2636, 0.2345], ["O", "2i", 0.3981, 0.1193, 0.7096]], "relaxed_in": "r²SCAN", "starting_structure": "a measured one from the Crystallography Open Database"}, "ground_state": {"method": "r²SCAN", "program": "our DFT code", "energy_above_hull_meV_per_atom": 9, "magnetic_order": "none"}, "notes_on_the_results": {"notes": ["Charges from +1 to −1 were calculated, in a supercell of 88 atoms whose images lie 10.5 Å apart. There, at one mean-value k-point, away from Γ, VASP relaxed 39 defect structures with PBEsol, and then, with r²SCAN, the best at each charge that the defect held. A relaxation stops, often at its first step in the second functional, once it is predicted to gain under 4 meV more in the first or 8 meV in the second, and that gain is counted. One that runs out of steps may have up to 50 meV left. The size correction (after Kumagai and Oba) uses a static permittivity of 7.6 to 18.7 by axis. Each of two sites of Mg had its own search through the charges. The numbers here are for the site Mg1, on which the defect costs least in r²SCAN, to within 0.05 eV, at a charge of 0.", "VASP then relaxed the perfect cell and three of the defect's structures in HSE06, on the same lattice. The perfect cell's atoms moved by up to 0.02 Å, which gained 0.27 eV, and the defect's structures were given the same moves beforehand. The valence-band top is the perfect cell's highest level, moved by r²SCAN's step from its k-point to the true top. The gap of 4.47 eV is HSE06's by our DFT code on r²SCAN's structure, plus the 0.15 eV by which relaxing widened it at the cell's k-point.", "With r²SCAN, VASP also relaxed the states that are stable or nearly so in a larger supercell, of 176 atoms whose images lie 13.2 Å apart, and corrected them likewise. That changed their energies by −0.01 eV at +1 and 0.00 eV at 0. HSE06 wasn't run in that cell, and its energies at those charges are given the same changes.", "Its levels in HSE06 aren't settled, since not every run finished soundly.", "Counting from the valence-band top, the study from r²SCAN's energies, in HSE06's gap of 4.32 eV on r²SCAN's structure, has (+1/0) at 3.20 eV.", "These further numbers aren't settled. By HSE06's own states, at +1 and 0, (+1/0) lies 1.59 eV below the conduction-band bottom.", "The remaining notes are on the crystal's structure and ground state.", "The crystal lies 9 meV per atom above another structure of this formula, a measured one (COD 9009746) in space group P2_1/c."]}, "run_times": {"this_property": ["Our DFT code, r²SCAN single point (22 atoms, 40 k-points): 23 s on 4 vCPUs (Intel Xeon).", "Our DFT code, HSE06 single point with band energies (22 atoms, 24 k-points, bands at 5 k-points): 97 s on 16 vCPUs (AMD EPYC).", "Our DFT code, r²SCAN single point with band energies (22 atoms, 84 k-points, bands at 4 k-points): 7 s on 16 vCPUs (AMD EPYC).", "Our DFT code, r²SCAN DFPT Γ-point phonons, permittivity and Born charges with their ground state (22 atoms, 40 k-points, further k-points of its own for the field's response): 5 s on one H100 GPU.", "pydefect, finite-size charge corrections, 40 runs: 2 to 3 s each on 4 vCPUs (AMD EPYC), summing to 91 s.", "Its runs, timed or not, include those on the perfect crystal, and the semilocal search for the defect's structures."]}}